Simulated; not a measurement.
{"fragment": "CHCHCHCCH", "formula": "C5H4", "face": "TaSi₂(10-12)", "about": "Part of a network of reactions for the thermal atomic layer deposition of TaSi2 on itself. The slab was cut from the crystal at rev-vdW-DF2's lattice (a = 4.800, c = 6.586 Å), and is 7.6 Å thick, with its lowest 52% of atoms held and Si outermost. In rev-vdW-DF2 it had the lowest surface energy of 24 endings of 6 low-index faces that aren't polar, each in its smallest cell, at chemical potentials midway between those of the film's equilibria with its two neighbouring solids. In rev-vdW-DF2's tests of this slab with Cl, CO and an adatom, a finer k-mesh than the energies' moved an energy of adsorption by up to 0.009 eV (0.6%), a wider cell (where the site was the same) by 0.01 eV (0.7%), and more held layers by 0.06 eV (3.8%), where the percentages are of those energies' mean size.", "method": "Plane-wave PAW DFT. rev-vdW-DF2 made the structures and vibrations, from starts that learned potentials proposed, and r²SCAN+rVV10, optB88-vdW and RPBE are single points on those structures. optB88-vdW is close kin to rev-vdW-DF2, so their agreement shows little, and RPBE has no dispersion, so it binds large fragments too weakly. A star marks what is adsorbed. Each fragment is alone in its cell on a clean face, where a film that grows is crowded and rough. Energies are electronic, with no zero-point energy unless they say so. The slab is Ta27Si60, with its lowest 45 atoms held, in a cell of 1.53 nm² by 25 Å, with a dipole correction. Its k-mesh is 2×2 shifted for structures and 3×3 shifted for energies, which are extrapolated from a Gaussian smearing of 0.2 eV. Each energy had a search for lower electronic states. rev-vdW-DF2's also tested for a magnet, and the other methods have spin only where it found one. Free molecules and solids were relaxed in rev-vdW-DF2 too, in cells and meshes of their own, and each method has one cutoff for them and the slab. Atoms count as bonded within 1.22 times the sum of their covalent radii plus 0.1 Å, and hollows of different stacking aren't told apart. Wavenumbers are with the slab held still, so by the reduced mass the stretch of a bond to one of its atoms is too low, by up to about half where that atom is much the lighter.", "search": "The learned potential PET-MAD relaxed 112 starts, which were made by docking it at random sites. It then tried 96 changes to the lowest. Another learned potential relaxed 144 more starts. DFT relaxed 4 of the proposed structures.", "known_errors": ["Against 9 binding energies of H, O and small molecules on Ru, Rh and Ir, derived from measurements, the mean absolute error was 0.33 eV (29% of the mean size) in rev-vdW-DF2, 0.49 (43%) in r²SCAN+rVV10, 0.33 (29%) in optB88-vdW and 0.29 (25%) in RPBE. In rev-vdW-DF2, all of them were too strong. RPBE's error is mostly that of NH₃ and two alkanes, which it binds too weakly or not at all. In rev-vdW-DF2, 7 differences between them of over 0.2 eV (0.61 on average) were 25% off, and 100% had the right sign. So rev-vdW-DF2 missed our pass mark (0.2 eV and 25%, with differences under 50% off and 85% right in sign). Trends between faces are barely tested. No measured case had a halogen, a precursor or a large ligand, or was on Mo or a compound.", "A random 75 early fragments were searched again, about three times as hard and from another seed. In rev-vdW-DF2 that found a state over 0.1 eV lower (3% of a mean formation energy) in 6 of them, by at most 0.8 eV. The larger ones among them had had about 50 to 65 starts on PET-MAD, where later ones have 112."], "first_starts_that_became_something_else_on_PET-MAD": {"CHCCHCCH* + H*": 4, "cyclo[CH(CCH)CHCH]*": 1}, "formation_energy_eV": {"reaction": "5 CH4(g) → CHCHCHCCH* + 8 H2(g)", "rev-vdW-DF2": 5.24, "r²SCAN+rVV10": 5.92, "optB88-vdW": 5.2, "RPBE": 6.83, "range": "1.63 eV, 28% of their mean size (0.72 eV without RPBE)", "signs": "agree"}, "in_rev-vdW-DF2": {"bonded": "C to 1 Si and 1 Ta (×3)", "bonds_to_the_slab_Å": {"C1–Si(s)": [1.86], "C1–Ta(s)": [2.43], "C3–Si(s)": [1.93], "C3–Ta(s)": [2.4], "C8–Si(s)": [1.92], "C8–Ta(s)": [2.27]}, "own_bonds_Å": {"C1–H2": 1.1, "C1–C3": 1.41, "C3–C4": 1.46, "C4–H5": 1.1, "C4–C6": 1.37, "C6–H7": 1.1, "C6–C8": 1.46, "C8–H9": 1.11}, "bader_charge_e": -2.54, "bader_charges_e": {"C1": -0.9, "H2": 0.04, "C3": -0.76, "C4": -0.03, "H5": 0.03, "C6": 0.01, "H7": 0.02, "C8": -0.96, "H9": 0.03}, "work_function_eV": {"clean": 4.94, "with_it": 4.61}, "d_band_centre_of_the_bonded_atoms_when_clean_eV": 0.62, "largest_move_of_a_slab_atom_Å": 0.17, "wavenumbers_cm-1": "136 206 271 302 345 366 399 437 499 647 709 733 765 802 916 954 1079 1149 1187 1261 1296 1385 1505 2910 2979 2993 3019", "poses_and_their_eV_above_it_on_the_structures_mesh": [["C to 1 Si and 1 Ta (×3)", 0.0], ["C to 1 Si and 1 Ta (×2); C to 2 Ta", 0.15], ["C to 1 Si and 2 Ta; C to 1 Ta (×3); C to 1 Si and 1 Ta", 0.21], ["C to 1 Si and 1 Ta (×2); C to 2 Si", 0.22]], "structure_Å": "C1 0.00 0.00 0.82; H2 -0.92 0.27 1.36; C3 0.56 -1.27 1.06; C4 -0.01 -2.13 2.10; H5 -0.37 -1.57 2.97; C6 -0.14 -3.49 2.17; H7 -0.49 -3.85 3.15; C8 0.14 -4.53 1.19; H9 0.47 -5.44 1.73; Ta(s) -0.19 -1.33 -1.21; Si(s) 0.73 1.24 -0.36; Si(s) 2.13 -1.85 0.10; Ta(s) 1.24 -4.21 -0.76; Si(s) -1.17 -5.36 0.05"}, "run_times": ["a search for a fragment's poses with the learned potential PET-MAD (96 atoms): 1,014 s on 16 vCPUs (Intel Xeon).", "relaxations with a learned potential, and not DFT (96 atoms): 22 s on one shared H100.", "rev-vdW-DF2 relaxation of a slab, 5 runs (87 to 96 atoms): 36 to 190 s each on 16 vCPUs (AMD EPYC, Intel Xeon).", "rev-vdW-DF2 single point on a slab, with a search for lower electronic states, 3 runs (87 to 96 atoms): 24 to 364 s each on 16 vCPUs (AMD EPYC).", "r²SCAN+rVV10 single point on a slab, with a search for lower electronic states, 2 runs (87 to 96 atoms): 135 to 324 s each on 16 vCPUs (AMD EPYC, Intel Xeon).", "optB88-vdW single point on a slab, with a search for lower electronic states, 2 runs (87 to 96 atoms): 43 to 95 s each on 16 vCPUs (AMD EPYC).", "RPBE single point on a slab, with a search for lower electronic states, 2 runs (87 to 96 atoms): 48 to 86 s each on 16 vCPUs (AMD EPYC, Intel Xeon).", "rev-vdW-DF2 force constants of an adsorbate by finite differences in the DFT code, 2 runs (96 atoms): 545 to 579 s each on 16 vCPUs (AMD EPYC)."]}